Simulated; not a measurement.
{"formula": "Cu2CdGeS4", "space_group": "Pmn2_1", "property": "Seebeck coefficient against doping and temperature", "of": {"carriers": "holes"}, "method": {"name": "Boltzmann equation at a constant relaxation time, on r²SCAN's bands with spin–orbit coupling", "program": "The DFT code and BoltzTraP2 26.3.1", "known_error": "In our tests on 18 doped crystals with gaps under 1 eV in r²SCAN, it missed 76 measured coefficients by 24 μV/K in the median, and nine in ten by under 100."}, "notes": ["BoltzTraP2 interpolated the bands from 123 k-points that symmetry leaves distinct, and misses further points near the edges by about 2 meV.", "Each mass is that of one parabolic band with as many holes and the same conductivity or Seebeck coefficient. Those are of the holes alone, and count the undoped crystal's own among them.", "The values without an axis are for grains of all orientations side by side.", "While one sign of carrier conducts, the coefficient depends on how the relaxation time changes with energy, and not on its length. The second set of values has scattering in proportion to the density of states, which in doped crystals missed measurements by more, nearly always falling short, and sometimes had the wrong sign.", "Doping only moves the Fermi level in the static crystal's bands, which is crude at 10²¹ per cm³. Phonon drag and polarons are left out, and whether the crystal can be so doped or so heated isn't calculated.", "The remaining notes are on the crystal's structure and ground state.", "r²SCAN puts Cu's and Ag's filled d levels too high, so such a compound's gap is typically 0.6 to 1.1 eV too narrow, and can close."], "caution": "Some of these results are doubtful; see the notes after them.", "structure": {"cell": {"a": 7.698, "b": 6.536, "c": 6.293}, "sites": [["Cu", "4b", 0.2494, 0.172, 0], ["Cd", "2a", 0, 0.3423, 0.498], ["Ge", "2a", 0, 0.6776, 0.9958], ["S", "2a", 0, 0.3451, 0.9027], ["S", "2a", 0, 0.7047, 0.3523], ["S", "4b", 0.2304, 0.8449, 0.863]], "relaxed_in": "r²SCAN", "starting_structure": "a measured one from the Crystallography Open Database"}, "values": {"net_doping_per_cm3": [1e+18, 1e+19, 1e+20, 1e+21], "seebeck_coefficient_microvolt_per_K": {"300 K": [520, 326, 163, 77], "600 K": [662, 467, 280, 131], "900 K": [174, 529, 346, 170]}, "seebeck_coefficient_with_scattering_by_density_of_states_microvolt_per_K": {"300 K": [432, 240, 80, 37], "600 K": [512, 357, 174, 60], "900 K": [-494, 165, 239, 89]}, "seebeck_coefficient_by_axis_microvolt_per_K": {"a": {"300 K": [500, 306, 144, 75], "600 K": [645, 449, 265, 130], "900 K": [297, 523, 337, 168]}, "b": {"300 K": [554, 359, 186, 68], "600 K": [671, 476, 284, 120], "900 K": [43, 520, 342, 162]}, "c": {"300 K": [554, 359, 191, 86], "600 K": [692, 497, 306, 140], "900 K": [113, 545, 363, 179]}}, "conductivity_over_relaxation_time_1e18_per_ohm_m_s": {"300 K": [0.026, 0.25, 2.2, 18], "600 K": [0.02, 0.2, 1.9, 17], "900 K": [0.032, 0.17, 1.7, 15]}, "conductivity_over_relaxation_time_by_axis_1e18_per_ohm_m_s": {"a": {"300 K": [0.049, 0.47, 3.7, 25], "600 K": [0.032, 0.32, 3.0, 23], "900 K": [0.041, 0.25, 2.4, 21]}, "b": {"300 K": [0.014, 0.14, 1.4, 12], "600 K": [0.013, 0.13, 1.2, 11], "900 K": [0.024, 0.11, 1.1, 9.3]}, "c": {"300 K": [0.015, 0.15, 1.5, 17], "600 K": [0.015, 0.15, 1.6, 16], "900 K": [0.031, 0.15, 1.5, 14]}}, "undoped_seebeck_coefficient_microvolt_per_K": {"600 K": -520, "900 K": -351}, "undoped_seebeck_coefficient_with_scattering_by_density_of_states_microvolt_per_K": {"600 K": -666, "900 K": -434}, "undoped_seebeck_coefficient_by_axis_microvolt_per_K": {"a": {"600 K": -409, "900 K": -287}, "b": {"600 K": -585, "900 K": -396}, "c": {"600 K": -574, "900 K": -375}}, "undoped_conductivity_over_relaxation_time_1e18_per_ohm_m_s": {"600 K": 0.0019, "900 K": 0.049}, "undoped_conductivity_over_relaxation_time_by_axis_1e18_per_ohm_m_s": {"a": {"600 K": 0.002, "900 K": 0.051}, "b": {"600 K": 0.0017, "900 K": 0.044}, "c": {"600 K": 0.002, "900 K": 0.052}}, "undoped_carriers_of_each_sign_per_cm3": {"600 K": 1.1e+16, "900 K": 3.4e+17}, "fermi_level_below_the_valence_band_top_eV": {"300 K": [-0.09, -0.03, 0.05, 0.19], "600 K": [-0.25, -0.13, -0.01, 0.16], "900 K": [-0.44, -0.27, -0.09, 0.13]}, "conductivity_mass_in_electron_masses": {"300 K": [1.1, 1.1, 1.3, 1.6], "600 K": [1.4, 1.4, 1.5, 1.7], "900 K": [1.7, 1.7, 1.7, 1.9]}, "seebeck_mass_in_electron_masses": {"300 K": [1.2, 1.3, 1.5, 2.7], "600 K": [1.9, 1.9, 2.0, 2.5], "900 K": [2.2, 2.2, 2.3, 2.5]}, "highest_power_factor_over_relaxation_time_1e10_W_per_m_K2_s": {"300 K": 11, "600 K": 28, "900 K": 43}, "doping_at_that_power_factor_per_cm3": {"300 K": 9e+20, "600 K": 1e+21, "900 K": 1e+21}, "seebeck_coefficient_at_that_power_factor_microvolt_per_K": {"300 K": 82, "600 K": 131, "900 K": 170}, "with_a_coefficient_of_at_least_100_microvolt_per_K": {"highest_power_factor_over_relaxation_time_1e10_W_per_m_K2_s": {"300 K": 9.6}, "doping_at_that_power_factor_per_cm3": {"300 K": 5e+20}, "seebeck_coefficient_at_that_power_factor_microvolt_per_K": {"300 K": 100}}, "gap_of_these_bands_eV": 0.8}, "ground_state": {"method": "r²SCAN", "program": "dft", "energy_above_hull_meV_per_atom": 0, "magnetic_order": "none"}, "notes_on_the_results": {"notes": ["The undoped crystal's own electrons and holes change the coefficient by 10 μV/K or more up to 10¹⁹ per cm³ at 900 K, and the second set's often at heavier doping and lower temperature too. Those values hang on the gap, and on giving electrons and holes the same relaxation time. r²SCAN usually makes a gap too narrow. HSE06 gives these bands a gap of 1.67 eV.", "The bands have a gap of 0.80 eV, against a gap of 0.81 eV without spin–orbit coupling.", "Within 0.3 eV of their top, the valence bands have maxima at Γ (one valley), at Γ (one valley, 0.09 eV lower) and at Γ (one valley, 0.14 eV lower).", "The undoped values hang on the gap, and the coefficient above all on the assumption that electrons and holes have the same relaxation time. At 600 K they hold only for a perfect crystal, since a real one's defects can outnumber so few carriers. At 300 K the gap is too wide for the sums to give them.", "The highest power factor is sought among the dopings of 10¹⁷ to 10²¹ per cm³ that give the coefficient the carriers' own sign, and leave the Fermi level within 0.5 eV of the gap. At 600 and 900 K it is still rising at one of those limits. At 300 K its coefficient is under 100 μV/K in size, so the carriers' own conduction of heat would leave a poor thermoelectric."]}, "run_times": {"this_property": ["r²SCAN+SOC single point with band energies, 4 runs (16 atoms, 72 k-points): from 39 s (bands at 9 k-points) to 1.8 min (bands at 76 k-points) on 16 vCPUs (AMD EPYC), summing to 4.1 min.", "BoltzTraP2, band interpolation and Boltzmann transport (16 atoms, 22 bands, 123 irreducible k-points): 13 s on 4 vCPUs (AMD EPYC).", "BoltzTraP2, band interpolation and search for valleys (16 atoms, 22 bands, 123 irreducible k-points): 10 s on 4 vCPUs (AMD EPYC).", "Together these used 67 vCPU-minutes."]}}